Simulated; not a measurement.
{"formula": "LaGaO3", "space_group": "Pnma", "property": "point defect", "of": {"defect": "Nd on La's site"}, "method": {"name": "HSE06 supercell at one k-point, with the atoms held where r²SCAN left them after a search in PBEsol, and corrected for its size, with the 4f electrons of Nd held in the core, as many as Nd³⁺ has", "program": "VASP 6.6.1, with our DFT code for the band gap and the permittivities, and pydefect 0.10.1 for the correction", "known_error": "This sort of defect wasn't checked systematically, but donors' levels deeper than 0.1 eV were 0.3 eV from measured ones on average, and anion vacancies' 0.5 eV; any level at which the 4f shell of Nd gains or loses an electron is missing, and so is any charge that needs one."}, "notes": ["Charges from +2 to −2 were calculated, in a supercell of 80 atoms whose images lie 11.0 Å apart. There, at one mean-value k-point, away from Γ, VASP relaxed 15 defect structures with PBEsol, and then, with r²SCAN, the best at each charge that the defect held. A relaxation stops, often at its first step in the second functional, once it is predicted to gain under 4 meV more in the first or 8 meV in the second, and that gain is counted. One that runs out of steps may have up to 50 meV left. The size correction (after Kumagai and Oba) uses a static permittivity of 25 to 31 by axis.", "An electron that might trap itself beside it wasn't sought.", "The remaining notes are on the crystal's structure and ground state.", "The gap in r²SCAN is typically 20 to 30% too narrow, by our tests."], "caution": "Some of these results are doubtful; see the notes after them.", "structure": {"cell": {"a": 5.501, "b": 7.782, "c": 5.523}, "sites": [["La", "4c", 0.0203, 0.25, 0.4947], ["Ga", "4a", 0, 0, 0], ["O", "4c", -0.0086, 0.25, 0.9307], ["O", "8d", 0.2262, 0.5371, 0.7267]], "relaxed_in": "r²SCAN", "starting_structure": "a measured one from the Crystallography Open Database"}, "values": {"stable_charges": null, "transition_levels": null}, "ground_state": {"method": "r²SCAN", "program": "our DFT code", "energy_above_hull_meV_per_atom": 0, "magnetic_order": "none"}, "notes_on_the_results": {"notes": ["VASP then ran HSE06 on three of the defect's structures and on the perfect cell, with the atoms held. Those are the states that were stable in r²SCAN or might become so, and the hybrid hasn't tested any other charge. The valence-band top is the perfect cell's highest level, moved by r²SCAN's step from its k-point to the true top, and the gap of 5.4 eV is HSE06's by our DFT code.", "Its levels in HSE06 aren't settled, since the study in r²SCAN, with self-interaction taken out, traps a hole on it, and the hybrid binds it less than that study does, and by under 0.6 eV if at all, on a structure from that study.", "Counting from the valence-band top, the study from r²SCAN's energies, in the same gap, has (+2/+1) unsettled at 0.11 eV; (+1/0) at 0.43 eV. That study's energy at a charge of +1 isn't plain r²SCAN's, whose self-interaction tends to spread a carrier. The trapped hole's energy is taken from its orbital, as calculated in the same structure without that carrier. Not all of that study's levels are settled.", "These further numbers aren't settled. By HSE06's own states, at +2, +1 and 0, the metastable (+1/0) lies 0.16 eV above the valence-band top, and (+2/0) lies 0.36 eV above the valence-band top."]}, "run_times": {"this_property": ["Our DFT code, r²SCAN single point (20 atoms, 36 k-points): 8 s on 4 vCPUs (AMD EPYC).", "Our DFT code, HSE06 single point with band energies (20 atoms, 24 k-points, bands at 4 k-points): 86 s on 16 vCPUs (AMD EPYC).", "Our DFT code, r²SCAN single point with band energies (20 atoms, 72 k-points, bands at 4 k-points): 15 s on 4 vCPUs (AMD EPYC).", "Our DFT code, r²SCAN DFPT Γ-point phonons, permittivity and Born charges with their ground state (20 atoms, 36 k-points, further k-points of its own for the field's response): 46 s on 16 vCPUs (AMD EPYC).", "pydefect, finite-size charge corrections, 25 runs: 2 to 3 s each on 4 vCPUs, summing to 55 s.", "Its runs, timed or not, include those on the perfect crystal, and the semilocal search for the defect's structures."]}}